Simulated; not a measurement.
{"formula": "CuZn4", "space_group": "I4/m", "property": "electric field gradients and quadrupole couplings", "method": {"name": "r²SCAN", "program": "dft", "known_error": "In our tests on 74 crystals, 83 quadrupole couplings of various elements lay typically 10% from the measured ones, and within 25% four times in five, though small ones can be far off."}, "caution": "Some of these results are doubtful; see the notes after them.", "structure": {"cell": {"a": 5.943, "c": 3.763}, "sites": [["Cu", "2a", 0, 0, 0], ["Zn", "8h", 0.2028, 0.3988, 0]], "relaxed_in": "r²SCAN", "starting_structure": "a calculated one from the Alexandria database"}, "values": {"sites": null}, "ground_state": {"method": "r²SCAN", "program": "dft", "energy_above_hull_meV_per_atom": 46, "magnetic_order": "none"}, "notes_on_the_results": {"notes": ["The gradients are for atoms at rest. Vzz is the tensor's principal value of largest size, in 10²¹ V/m², and η its asymmetry. C_Q is the size of eQVzz/h, for ⁶³Cu, which has spin 3/2 and Q = −220 mb (Stone, IAEA, INDC(NDS)-0833, 2021). None is given as a value, since a gradient at Cu didn't settle.", "The gradient at Cu didn't settle, since its Vzz of about +0.21 changes by 0.08 on a coarser mesh of k-points.", "Vzz at other sites: Zn +0.76 (with η = 0.83, so of unsure sign).", "At another element's site that isn't called unsure, a coarser mesh of k-points may change the gradient by up to a quarter, or by 0.04 × 10²¹ V/m² where it is small."]}, "run_times": {"this_property": ["r²SCAN single point with electric field gradients (5 atoms, 6,000 k-points): 13 s on 16 vCPUs (AMD EPYC).", "r²SCAN single point with electric field gradients (5 atoms, 2,916 k-points): 22 s on 4 vCPUs (AMD EPYC).", "Together these used 4.9 vCPU-minutes."]}}